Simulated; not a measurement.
{"formula": "NiCl2", "space_group": "R-3m", "property": "relaxed structure and ground state", "method": {"name": "LDA", "program": "dft", "in_general": "The crystal is relaxed with density functional theory in a plane-wave PAW code, using LDA, the local density approximation, with spin. DFT starts from a learned potential's guess (PET-MAD or PET-OMat) where that lies near the starting structure, and from the starting structure too where the guess goes far. A few collinear magnetic orders are tried wherever a moment survives, and the relaxation keeps the starting symmetry unless such an order lowers it. All this is at 0 K, for perfectly ordered crystals, without zero-point energy, spin–orbit coupling, a Hubbard U or long-range dispersion forces.", "caveats": ["Its PAW files were made for PBE, and in tests two programs' LDA formation energies typically differed by 0.01 eV per atom, and by 0.02 in oxides."]}, "values": {"volume_Å3_per_atom": 17.83, "density_g_per_cm3": 4.02, "formation_energy_eV_per_atom": -0.764, "band_gap_eV": 0.64, "least_direct_gap_eV": 0.88, "magnetic_order": "antiferromagnetic", "net_spin_moment_μB_per_formula_unit": 0.0, "largest_atomic_spin_moment_μB": 1.36}, "structure": {"cell": {"a": 3.371, "c": 16.302}, "sites": [["Ni", "3a", 0, 0, 0], ["Cl", "6c", 0, 0, 0.2556]], "relaxed_in": "LDA", "starting_structure": "a measured one from the Crystallography Open Database", "before_relaxation": {"space_group": "R-3m", "cell": {"a": 3.483, "c": 17.4}, "sites": [["Ni", "3a", 0, 0, 0], ["Cl", "6c", 0, 0, 0.2551]]}}, "measured": ["Measured at an unlisted temperature: a = 3.483 Å and c = 17.400 Å (Ferrari et al., Acta Crystallographica 16, 846, 1963; COD 2310380). The relaxed volume is 12.2% smaller. In the measured cell, the relaxed fractional coordinates put every atom within 0.01 Å of its measured place."], "notes_on_the_results": {"notes": ["Relaxed NiCl₂: space group R-3m, 3 atoms in the primitive cell, 17.83 Å³ per atom, 4.02 g/cm³", "Neighbours: Ni has 6 Cl at 2.32 Å [NiCl₆ octahedron, angles 87 to 93°]. Cl has 3 Ni at 2.32 Å. The shortest Ni–Ni distance is 3.37 Å.", "The strongest bonds, judged by their lengths, form layers, and the shortest contact between those is Cl–Cl at 3.49 Å.", "Formation energy: −0.764 eV per atom, from ferromagnetic fcc Ni (space group Fm-3m) and Cl₂ molecules.", "Magnetism: antiferromagnetic, with no net moment. Spins are parallel out to 3.37 Å, and opposed in all of the Ni–Ni pairs at 5.77 Å and in none at 5.84 Å. The spins form alternating (001) layers, 5.4 Å apart. The moments within atomic spheres, whose radii are about 0.4 of each atom's shortest bond and so grow with it, are Ni ±1.36, Cl ±0.23 μB.", "This is the lowest state found from eight collinear starts. On the structure relaxed from parallel spins, rougher runs with fewer k-points give the states these energies in meV per Ni, by the share of Ni–Ni pairs that are opposed: this order (none at 3.37 Å, none at 5.84 Å and all at 5.86 Å), −12.6; 1/3 at 3.37 Å, 2/3 at 5.84 Å and 1/6 at 5.86 Å, −2.8; parallel, 0; 2/3 at 3.37 Å, 1/3 at 5.84 Å and 1/3 at 5.86 Å, +17.4. With each relaxed and with the full k-points, this state lies 14.1 meV per Ni below parallel spins. The list leaves out further states, from +22 up.", "Band gap (LDA): 0.64 eV, indirect. The least direct gap is 0.88 eV. That is in the zone of the magnetic cell, which is twice as large as the crystal's primitive cell and folds its bands."]}, "run_times": {"this_calculation": ["LDA single point, 11 runs: from 1 s (3 atoms, 256 k-points, light settings) to 9 s (12 atoms, 64 k-points, spin-polarised, light settings) on 4 vCPUs, summing to 46 s.", "LDA relaxation, 4 runs (spin-polarised): from 5 s (3 atoms, 432 k-points, 2 steps) to 49 s (3 atoms, 338 k-points, 10 steps) on 4 vCPUs, summing to 81 s.", "LDA single point with band energies, 3 runs (6 atoms, 432 k-points, spin-polarised): from 10 s (bands at 113 k-points) to 17 s (bands at 22 k-points) on 4 vCPUs, summing to 42 s.", "Together these used 11 vCPU-minutes."]}}